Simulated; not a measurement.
{"material": "amorphous SiO₂/largely crystalline HfO₂ with an oxide layer of 50% Mo and 50% Y", "family": "dipole layers between amorphous silica and largely crystalline hafnia", "design": {"dopant": "Y", "codopant": "Mo", "share": 50}, "added_cations_1e14_per_cm2": {"Mo": 3.63, "Y": 3.63}, "method": "Learned potentials made this structure. NEP89 quenched the two films, and PET-MAD relaxed them, and then, with every mass set to 25 u, melted the middle of the stack at 5000 K, held it at 3200 K for 4.5 ps, cooled it to 1400 K in 9 ps and then to 100 K, and relaxed it. r²SCAN at 500 eV (PAW, Γ point, dipole correction) then relaxed it for up to 12 steps, towards 0.12 eV/Å. Atoms tagged 0 stayed where the potentials put them, and those tagged 2 moved as one body. The undoped stacks' and crystalline oxides' values were calculated beforehand in the DFT code, with the same PAW files. A threshold shift is the vacuum step of a blank, which is the same stack with a layer of HfO₂, less this stack's.", "check_against_measurements": "This method missed its check: for six elements, differences between mean shifts were 0.32 V off, where 0.25 was allowed and predicting no change gives 0.44. That supports a large change's direction, and not its size. The other quantities are unchecked. No measured shift was compared for Mo. Measured with Y alone, in other stacks: −0.14 V for 0.1 nm of its oxide, and −0.22 V for 0.7 nm (Zheng et al., IEEE Transactions on Electron Devices, 2022).", "limits": "There is no silicon channel, gate metal or fixed charge, and the layer was put at the interface by hand. The potentials have no explicit long-range electrostatics. PET-MAD's energies favour large dipoles more than r²SCAN's do, so it probably exaggerates differences between layers. The slab's free faces can set its gap. The melt's height is fixed by an assumed volume for each oxide, which the added thickness mostly repeats.", "note": "This is one small glass. Its step scatters from glass to glass by 0.6 to 1.2 V, depending on the layer, so only the mean of many is a prediction. A state's shares are as the DFT code divides it among the atoms, and another division would give other shares.", "zero_of_the_shifts": "The blank only adds HfO₂ to HfO₂, which should shift nothing, yet its vacuum step lies 0.26 ± 0.05 V from that of the stack with no layer, for an unknown cause. So the zero of these shifts is unsure by about that much, and those from the blank were mostly more negative than the measured ones. This layer's mean shift is negative from the blank and positive from the stack with no layer, so the calculation doesn't show which way it moves a threshold.", "threshold_shift_of_all_cells_V": {"mean": -0.226, "standard_error": 0.074, "cells": 128, "mean_from_the_stack_with_no_layer": 0.039}, "r2SCAN": {"vacuum_step_hafnia_less_silica_eV": -1.575, "slab_gap_eV": 2.94, "highest_filled_state_shares": {"Si": 0.0, "O": 0.95, "Hf": 0.03, "Y": 0.01, "Mo": 0.0}, "lowest_empty_state_shares": {"Si": 0.01, "O": 0.41, "Hf": 0.0, "Y": 0.03, "Mo": 0.56}, "threshold_shift_V": 0.102, "largest_force_left_eV_per_angstrom": 0.104, "dopants": {"Mo": {"effective_coordination_number": 4.29, "oxygen_bond_angstrom": 1.811, "share_of_its_oxygens_on_Si": 0.11, "share_of_its_oxygens_on_Hf": 0.32}, "Y": {"effective_coordination_number": 5.37, "oxygen_bond_angstrom": 2.246, "share_of_its_oxygens_on_Si": 0.1, "share_of_its_oxygens_on_Hf": 0.38}}, "Si_O_Si_bridges": 46, "oxygens_on_one_Si": 4, "O_O_bonds": 0}, "structure_from_the_learned_potentials": {"cell_angstrom": [10.5, 10.5, 30.0], "elements": "Si Si O O O O O Si O O Si O O O Si O O O Si O O Si Si O O O O Si O O O O Si O Si O Si O Si O O O O O Si O Si Si Si O O Si Si O O O O O O Si O O O O O Si O Si Si O Si O O O O Hf O Hf Hf Hf O O O O O O Hf Hf Hf O O O Hf Hf Hf O O O O O Hf O O O O Hf Hf O O Hf O Hf O O O Hf Hf O O O Hf Hf O O Hf O Hf Hf O Hf O Hf O O O O O O O O O O O O O Y O O O Mo O O O Mo O O Y O O O O Mo Y O Y Mo O O O O", "tags": "00011101010000001100100100011011000111101101111110000000010110110001011022212212211211211212211211212222111122221212121212111122212211111111222211111111111111111111111111", "positions_angstrom": [[7.484, 8.54, 6.217], [7.099, 0.85, 6.206], [1.597, 6.34, 5.875], [5.402, 0.558, 11.992], [5.237, 4.4, 12.276], [9.74, 9.095, 11.941], [4.735, 9.194, 8.884], [2.896, 8.727, 11.856], [6.748, 2.186, 5.339], [0.264, 0.833, 11.047], [2.865, 2.581, 6.342], [6.34, 3.605, 7.45], [8.898, 7.745, 6.264], [1.711, 3.65, 5.905], [1.023, 4.974, 6.516], [5.766, 0.5, 7.106], [2.745, 5.035, 12.502], [8.172, 5.125, 12.208], [5.43, 6.338, 5.981], [4.28, 2.982, 5.702], [6.548, 2.589, 10.869], [6.027, 9.98, 8.356], [9.657, 0.68, 8.036], [9.831, 3.162, 11.396], [5.428, 6.012, 7.596], [2.886, 7.628, 7.832], [1.308, 4.886, 8.118], [3.837, 3.956, 13.016], [1.644, 6.218, 10.344], [9.919, 5.189, 6.325], [6.571, 0.314, 9.59], [0.192, 5.543, 12.432], [6.574, 5.019, 8.233], [10.076, 2.051, 8.83], [5.82, 3.424, 5.909], [1.649, 2.98, 10.164], [6.671, 0.994, 11.034], [3.509, 2.392, 12.63], [1.637, 6.082, 11.972], [6.456, 7.503, 5.551], [3.542, 1.216, 10.261], [9.786, 5.208, 9.979], [7.07, 8.876, 7.765], [1.93, 7.607, 12.528], [5.633, 3.91, 10.77], [6.444, 4.943, 9.833], [9.553, 4.763, 11.524], [3.825, 1.001, 11.853], [9.502, 10.292, 10.911], [3.097, 2.569, 7.942], [2.08, 8.963, 5.746], [1.762, 10.338, 6.576], [2.645, 7.499, 6.227], [8.332, 1.097, 7.226], [2.472, 10.2, 8.02], [7.482, 9.965, 5.406], [10.321, 6.966, 8.275], [4.399, 8.191, 12.321], [4.007, 6.961, 5.538], [0.557, 5.842, 9.207], [2.903, 10.264, 12.412], [2.395, 1.121, 5.821], [9.389, 10.098, 9.267], [4.209, 3.696, 10.009], [0.201, 0.15, 6.906], [9.241, 6.435, 7.154], [7.943, 5.784, 7.846], [0.194, 2.289, 10.339], [3.154, 8.936, 8.754], [2.646, 8.748, 10.272], [3.101, 2.621, 9.54], [5.884, 4.93, 5.253], [5.602, 4.164, 22.73], [5.604, 7.665, 22.724], [8.13, 0.671, 22.925], [0.213, 7.683, 20.514], [8.127, 7.669, 22.921], [4.346, 0.664, 24.308], [5.462, 0.576, 20.612], [9.595, 4.167, 24.32], [2.876, 7.661, 22.915], [4.29, 9.395, 20.936], [4.189, 7.764, 18.917], [0.355, 0.677, 22.726], [4.22, 2.144, 20.558], [0.986, 5.081, 18.852], [4.347, 4.162, 24.313], [7.808, 2.383, 19.104], [2.921, 9.334, 19.479], [5.635, 2.416, 24.688], [8.819, 1.03, 14.456], [0.351, 4.165, 22.737], [9.596, 7.668, 24.308], [7.907, 5.716, 19.388], [0.304, 4.396, 20.575], [3.196, 2.41, 24.742], [6.839, 9.456, 21.039], [1.584, 9.405, 21.093], [0.387, 9.419, 24.671], [8.463, 2.589, 17.204], [1.764, 9.415, 23.203], [0.353, 7.663, 22.726], [2.88, 0.668, 22.917], [3.197, 9.412, 24.729], [9.588, 8.038, 18.634], [0.328, 0.587, 20.596], [5.173, 4.087, 20.614], [9.169, 3.832, 19.502], [8.446, 5.922, 24.741], [9.599, 0.668, 24.311], [5.606, 0.675, 22.728], [1.76, 2.415, 23.216], [8.492, 5.857, 17.485], [5.635, 9.416, 24.675], [6.783, 2.332, 21.018], [7.012, 5.917, 23.213], [3.051, 2.127, 18.741], [8.127, 4.168, 22.933], [3.501, 4.064, 19.357], [3.197, 5.917, 24.739], [5.465, 7.608, 20.608], [7.014, 9.419, 23.212], [1.116, 2.499, 20.924], [6.799, 3.207, 14.314], [8.126, 9.415, 19.32], [6.718, 0.569, 18.956], [4.344, 7.662, 24.303], [1.759, 5.912, 23.215], [8.448, 9.418, 24.74], [2.831, 6.02, 19.182], [0.386, 5.919, 24.687], [7.011, 2.418, 23.218], [9.595, 9.336, 20.789], [9.2, 0.939, 19.498], [6.531, 4.126, 19.089], [3.2, 5.428, 17.116], [4.243, 5.958, 20.709], [6.588, 1.271, 16.04], [6.679, 5.798, 21.115], [4.202, 0.254, 18.632], [8.448, 2.417, 24.747], [5.635, 5.916, 24.68], [0.387, 2.414, 24.69], [2.876, 4.164, 22.93], [6.919, 9.018, 13.519], [5.799, 10.13, 17.068], [1.666, 7.774, 19.095], [5.745, 6.594, 14.313], [8.134, 0.53, 11.537], [2.89, 3.926, 16.236], [9.467, 6.076, 20.666], [0.28, 6.558, 16.545], [8.508, 7.324, 15.093], [7.916, 2.287, 15.33], [7.691, 9.157, 17.305], [10.155, 9.107, 15.944], [7.674, 5.289, 14.217], [7.029, 7.575, 19.338], [9.035, 3.89, 15.192], [1.643, 2.991, 17.504], [1.587, 5.986, 21.095], [5.407, 8.236, 13.871], [10.197, 4.286, 17.079], [3.935, 4.022, 14.635], [9.079, 9.335, 13.972], [9.459, 7.658, 16.706], [1.706, 0.533, 19.113], [1.382, 4.19, 15.388], [4.736, 9.044, 15.278], [3.985, 2.558, 16.985]]}, "structure_after_r2SCAN": {"cell_angstrom": [10.5, 10.5, 30.0], "elements": "Si Si O O O O O Si O O Si O O O Si O O O Si O O Si Si O O O O Si O O O O Si O Si O Si O Si O O O O O Si O Si Si Si O O Si Si O O O O O O Si O O O O O Si O Si Si O Si O O O O Hf O Hf Hf Hf O O O O O O Hf Hf Hf O O O Hf Hf Hf O O O O O Hf O O O O Hf Hf O O Hf O Hf O O O Hf Hf O O O Hf Hf O O Hf O Hf Hf O Hf O Hf O O O O O O O O O O O O O Y O O O Mo O O O Mo O O Y O O O O Mo Y O Y Mo O O O O", "tags": "00011101010000001100100100011011000111101101111110000000010110110001011022212212211211211212211211212222111122221212121212111122212211111111222211111111111111111111111111", "positions_angstrom": [[7.484, 8.54, 6.217], [7.099, 0.85, 6.206], [1.597, 6.34, 5.875], [5.488, 0.523, 11.968], [5.344, 4.3, 12.246], [9.811, 8.938, 11.758], [4.735, 9.194, 8.884], [2.95, 8.645, 11.793], [6.748, 2.186, 5.339], [0.318, 0.76, 11.001], [2.865, 2.581, 6.342], [6.34, 3.605, 7.45], [8.898, 7.745, 6.264], [1.711, 3.65, 5.905], [1.023, 4.974, 6.516], [5.766, 0.5, 7.106], [2.848, 4.975, 12.491], [8.227, 5.047, 12.18], [5.43, 6.338, 5.981], [4.28, 2.982, 5.702], [6.663, 2.549, 10.805], [6.027, 9.98, 8.356], [9.657, 0.68, 8.036], [9.905, 3.113, 11.394], [5.428, 6.012, 7.596], [2.886, 7.628, 7.832], [1.308, 4.886, 8.118], [3.926, 3.853, 12.946], [1.696, 6.166, 10.339], [9.919, 5.189, 6.325], [6.609, 0.289, 9.576], [0.276, 5.474, 12.435], [6.574, 5.019, 8.233], [10.076, 2.051, 8.83], [5.82, 3.424, 5.909], [1.706, 2.906, 10.168], [6.758, 0.955, 11.015], [3.544, 2.312, 12.541], [1.718, 6.009, 11.962], [6.456, 7.503, 5.551], [3.605, 1.124, 10.213], [9.824, 5.195, 9.994], [7.07, 8.876, 7.765], [2.011, 7.537, 12.529], [5.713, 3.838, 10.726], [6.465, 4.934, 9.827], [9.627, 4.708, 11.527], [3.905, 0.914, 11.804], [9.557, 10.224, 10.852], [3.097, 2.569, 7.942], [2.08, 8.963, 5.746], [1.762, 10.338, 6.576], [2.645, 7.499, 6.227], [8.332, 1.097, 7.226], [2.472, 10.2, 8.02], [7.482, 9.965, 5.406], [10.321, 6.966, 8.275], [4.474, 8.038, 12.057], [4.007, 6.961, 5.538], [0.574, 5.843, 9.208], [3.028, 10.16, 12.391], [2.395, 1.121, 5.821], [9.406, 10.067, 9.217], [4.275, 3.606, 10.007], [0.201, 0.15, 6.906], [9.241, 6.435, 7.154], [7.943, 5.784, 7.846], [0.242, 2.233, 10.33], [3.154, 8.936, 8.754], [2.586, 8.728, 10.241], [3.149, 2.548, 9.535], [5.884, 4.93, 5.253], [5.712, 3.614, 22.39], [5.715, 7.115, 22.383], [8.24, 0.121, 22.584], [0.318, 7.131, 20.189], [8.237, 7.119, 22.581], [4.456, 0.114, 23.967], [5.564, 0.044, 20.287], [9.706, 3.617, 23.979], [2.986, 7.111, 22.574], [4.392, 8.852, 20.611], [4.282, 7.208, 18.611], [0.465, 0.127, 22.386], [4.314, 1.604, 20.257], [1.05, 4.58, 18.546], [4.457, 3.612, 23.972], [7.918, 1.853, 18.74], [3.028, 8.787, 19.151], [5.746, 1.866, 24.347], [9.017, 0.539, 14.261], [0.462, 3.615, 22.396], [9.706, 7.118, 23.968], [8.023, 5.173, 19.065], [0.398, 3.845, 20.245], [3.306, 1.86, 24.402], [6.942, 8.919, 20.694], [1.692, 8.858, 20.757], [0.498, 8.869, 24.33], [8.69, 2.105, 16.89], [1.874, 8.865, 22.863], [0.464, 7.113, 22.385], [2.99, 0.118, 22.576], [3.307, 8.862, 24.388], [9.67, 7.462, 18.309], [0.426, 0.034, 20.255], [5.296, 3.543, 20.281], [9.255, 3.289, 19.221], [8.556, 5.373, 24.4], [9.709, 0.118, 23.97], [5.717, 0.125, 22.388], [1.87, 1.865, 22.876], [8.594, 5.305, 17.153], [5.746, 8.866, 24.334], [6.886, 1.806, 20.681], [7.122, 5.367, 22.872], [3.114, 1.585, 18.47], [8.238, 3.618, 22.593], [3.613, 3.526, 19.049], [3.308, 5.367, 24.398], [5.567, 7.063, 20.271], [7.125, 8.869, 22.871], [1.252, 1.946, 20.559], [6.956, 2.653, 13.915], [8.212, 8.884, 18.974], [6.818, 0.065, 18.642], [4.455, 7.112, 23.962], [1.87, 5.362, 22.875], [8.559, 8.868, 24.399], [2.928, 5.484, 18.892], [0.496, 5.369, 24.346], [7.122, 1.868, 22.878], [9.706, 8.787, 20.433], [9.296, 0.41, 19.185], [6.636, 3.586, 18.732], [3.196, 4.944, 16.863], [4.36, 5.41, 20.402], [6.733, 0.923, 15.833], [6.79, 5.241, 20.771], [4.301, -0.265, 18.334], [8.558, 1.867, 24.406], [5.746, 5.366, 24.339], [0.498, 1.864, 24.349], [2.986, 3.614, 22.59], [7.031, 8.743, 13.315], [5.89, 9.751, 16.74], [1.759, 7.238, 18.766], [5.761, 6.37, 14.105], [8.211, 0.466, 11.496], [2.992, 3.406, 16.011], [9.569, 5.536, 20.353], [0.396, 5.977, 16.155], [8.563, 6.836, 14.854], [8.076, 1.833, 15.017], [7.75, 8.701, 16.989], [10.3, 8.55, 15.72], [7.525, 4.851, 14.1], [7.129, 7.032, 19.005], [9.071, 3.486, 14.903], [1.73, 2.496, 17.282], [1.696, 5.435, 20.766], [5.486, 8.002, 13.604], [10.339, 3.758, 16.745], [4.162, 3.811, 14.541], [9.202, 8.856, 13.798], [9.59, 7.073, 16.41], [1.792, -0.034, 18.77], [1.535, 3.519, 15.051], [4.749, 8.836, 14.955], [4.053, 2.004, 16.69]]}, "run_times": ["melt and quench of 2 cells with the learned potential PET-MAD, 64 runs (170 atoms): 2,051 to 5,493 s each on 4 vCPUs (AMD EPYC, Intel Xeon).", "r²SCAN relaxation, 128 runs (170 atoms): 131 to 1,350 s each on 16 vCPUs (AMD EPYC, Intel Xeon).", "HSE06 single point, 4 runs (170 atoms): 487 to 845 s each on 16 vCPUs (AMD EPYC, Intel Xeon)."]}